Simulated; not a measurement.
{"formula": "YAg2GaS4", "space_group": "P1", "property": "point defect", "of": {"defect": "Y on Ag's site", "site": ["Ag", "1a", 0.4782, 0.1818, 0.1636]}, "method": {"name": "r²SCAN supercell at one k-point, searched from several starting structures in PBEsol, corrected for its size, and set against HSE06's band edges", "program": "VASP 6.6.1, with our DFT code for the band edges and the permittivity, and pydefect 0.10.1 for the correction"}, "notes": ["Only the nearest neighbours are listed, so longer bonds may be left out.", "The remaining notes are on the crystal's structure and ground state.", "r²SCAN puts Cu's and Ag's filled d levels too high, so such a compound's gap is typically 0.6 to 1.1 eV too narrow, and can close."], "caution": "Some of these results are doubtful; see the notes after them.", "structure": {"cell": {"a": 7.535, "b": 7.786, "c": 7.801, "alpha": 103.25, "beta": 109.99, "gamma": 112.96}, "sites": [["Ag", "1a", 0, 0, 0], ["Ag", "1a", 0.2212, 0.9388, 0.4368], ["Ag", "1a", 0.4782, 0.1818, 0.1636], ["Ag", "1a", 0.7244, 0.4127, 0.9578], ["Y", "1a", 0.3793, 0.5927, 0.9736], ["Y", "1a", 0.8565, 0.0787, 0.4417], ["Ga", "1a", 0.4332, 0.5495, 0.5205], ["Ga", "1a", 0.9695, 0.5799, 0.5732], ["S", "1a", 0.2873, 0.372, 0.1832], ["S", "1a", 0.3479, 0.3088, 0.6533], ["S", "1a", 0.3521, 0.7784, 0.6914], ["S", "1a", 0.4241, 0.8868, 0.2559], ["S", "1a", 0.812, 0.7776, 0.6268], ["S", "1a", 0.8255, 0.7899, 0.1558], ["S", "1a", 0.8793, 0.3556, 0.2738], ["S", "1a", 0.929, 0.3911, 0.7578]], "relaxed_in": "r²SCAN", "starting_structure": "a calculated one from the Alexandria database"}, "values": {"stable_charges": null, "transition_levels": null, "formation_energy_with_fermi_level_at_valence_band_top_eV": null, "formation_energy_with_fermi_level_in_mid_gap_eV": null}, "ground_state": {"method": "r²SCAN", "program": "our DFT code", "energy_above_hull_meV_per_atom": 92, "magnetic_order": "none"}, "notes_on_the_results": {"notes": ["Charges from +2 to 0 were calculated, in a supercell of 64 atoms whose images lie 12.2 Å apart. There, at one mean-value k-point, away from Γ, VASP relaxed twelve defect structures with PBEsol, and then, with r²SCAN, the best at each charge that the defect held. A relaxation stops, often at its first step in the second functional, once it is predicted to gain under 4 meV more in the first or 8 meV in the second, and that gain is counted. One that runs out of steps may have up to 50 meV left. The size correction (after Kumagai and Oba) uses a static permittivity of 10.6 to 13.5 by axis. Of three sites it is on the one that is lowest at a charge of +2, by 0.06 and 0.17 eV in PBEsol. Its other charges were started only there, and on another site its levels may differ. Of the four sites that Ag has, only three were calculated.", "The band edges are HSE06's, by our DFT code, 1.8 eV apart. Aligned by the mean electrostatic potential, HSE06's valence-band top lies 0.44 eV below r²SCAN's, and its conduction-band bottom 0.18 eV above r²SCAN's, whose gap is 1.14 eV with the supercell's settings. Unless it is said below, a deep level stays put while those edges move, so its depth changes by that edge's shift.", "The defect's levels aren't settled, since at a charge of +2 and 0 the whole cell rearranged. Started from the same rearrangement, the perfect supercell gains nothing that matters in PBEsol, so the rearrangement is the defect's own, and reaches too far for this cell.", "The study goes on without counting those runs of the defect, so none of the numbers below is settled. That leaves no calculated state at a charge of 0, though one there may be stable. It may lie far lower, so any formation energy below may be far too high, and any charge beyond those that were calculated is a guess. As the Fermi level rises through the gap, the defect's charge goes from +2 to +1, then 0. (+2/+1) is shallow: no deeper state of its electron was found, and a hydrogen-like model with a calculated band mass of 0.32 free-electron masses binds it by roughly 0.12 eV. (+1/0) isn't settled: at a charge of 0, a state that holds its electron may be missing. It isn't known whether the defect can turn negative.", "At a charge of +2, it has 5 S at 2.58 to 3.03 Å, where Ag had 3 S at 2.45 to 2.49 Å and 1 Ag at 2.94 Å (of which 1 Ag is now 3.29 Å away), and lies 1.2 Å off the site, and one Ag atom has moved 1.5 Å away from the defect's site.", "Formation energy, not settled: 1.25 eV with the Fermi level in mid-gap (−0.50 eV at the valence-band top and 2.86 eV or less at the conduction-band bottom), under the conditions of growth that favour the defect most, with chemical potentials, counted from the elements at 0 K, of −5.29 eV for Y and 0.00 eV for Ag, in equilibrium with elemental Ag, solid YAgS₂ (structure by analogy) and solid Y₂S₃ (structure by analogy). Under the conditions that favour it least, it costs 0.56 eV more. Where the energy is below zero, the defect would form until it had moved the Fermi level. These energies put the crystal 92 meV per atom above its competing phases of other formulas, so it is taken as level with them, which narrows the chemical potentials' range or fixes them.", "At a charge of +2 and 0 at least one starting structure didn't settle, or rearranged the whole cell, and is left out.", "These further numbers aren't settled. States at a charge of +2 and 0 aren't counted, since the whole cell rearranged. If they are counted, then by r²SCAN's own states, at +2 and 0, (+2/0) lies 0.57 eV below the conduction-band bottom. The formation energy in mid-gap is then 0.74 eV, under the conditions of growth that favour the defect most."], "on_the_method": {"known_error": "This sort of defect wasn't checked systematically, but donors' levels deeper than 0.1 eV were 0.4 eV from measured ones on average, and anion vacancies' 0.6 eV; formation energies were 0.5 eV off for Schottky and Frenkel pairs, nearly all in halides, and a like calculation of neutral oxygen vacancies was 0.8 eV off."}}, "run_times": {"this_property": ["Our DFT code, r²SCAN single point (16 atoms, 3×3×3 k-mesh): 25 s on 4 vCPUs (Intel Xeon).", "Our DFT code, HSE06 single point (16 atoms, 48 k-points): 3.5 min on 32 vCPUs (Intel Xeon).", "Our DFT code, r²SCAN single point with band energies (16 atoms, 4×4×4 k-mesh, bands at 4 k-points): 21 s on 16 vCPUs (Intel Xeon).", "Our DFT code, r²SCAN DFPT Γ-point phonons, permittivity and Born charges with their ground state (16 atoms, 4×4×4 k-mesh, further k-points of its own for the field's response): 5.7 min on 16 vCPUs (Intel Xeon).", "pydefect, finite-size charge corrections, 9 runs: 2 to 3 s each on 4 vCPUs (AMD EPYC), summing to 21 s.", "Its runs, timed or not, include those on the perfect crystal, and any on an element, but not those behind its hull of competing phases."]}}